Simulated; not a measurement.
{"formula": "TiV5W4", "space_group": "P4/mmm", "property": "orbital make-up of the electronic states", "method": {"name": "r²SCAN, with Löwdin's projections of the states", "program": "our DFT code", "known_error": "In our tests on 61 crystals, our DFT code and VASP agreed within 0.05 eV on a centre and 1 point on a share nine times in ten, but another choice of orbitals often changes a share by 10 to 60% of itself, and typically moves a centre by 0.1 eV, or by 0.3 for an early metal's d and 0.7 for a metal's p."}, "notes": ["Our DFT code projects the states on free atoms' orbitals, made orthogonal by Löwdin's method, and our own script averages over energy, so counts and shares are approximate.", "A shell's centre is the mean energy of the middle 80% of its filled states, over all its element's atoms, and its marks are the means around their 10% and 90% points. Its count includes its share of the bonds, so a formally empty shell has one too.", "Energies are from the Fermi level, and states are counted down to −17 eV. A shell may have gaps between its marks, so its centre is a mean and needn't be a level. Weight in a distant band can pull a mark far out, and the centre too.", "Densities of states are of both spins, and are converged to about 5%, except beside narrow peaks and in dips. Those at the Fermi level are averaged over about 0.1 eV, so beside a steep edge they take in its tail.", "The rest of the states lies in shells that aren't named, such as most elements' outer s, or in no orbital, as between the atoms. Most metals' empty p shells aren't projected on, so their neighbours' counts and shares take in part of that weight.", "These states are calculated without spin–orbit coupling, which would split W 5d.", "The remaining notes are on the crystal's structure and ground state.", "r²SCAN can give a metal moments that are too large, or that the real one lacks, and can choose the wrong order."], "caution": "The crystal's structure or ground state is in some doubt; see the notes after the results.", "structure": {"cell": {"a": 3.075, "c": 15.488}, "sites": [["Ti", "1a", 0, 0, 0], ["V", "1d", 0.5, 0.5, 0.5], ["V", "2h", 0.5, 0.5, 0.1076], ["V", "2h", 0.5, 0.5, 0.3026], ["W", "2g", 0, 0, 0.2025], ["W", "2g", 0, 0, 0.4013]], "relaxed_in": "r²SCAN", "starting_structure": "a calculated one from the Alexandria database"}, "values": {"filled_shells": {"Ti 3d": {"electrons_per_atom": 2.9, "centre_eV": -1.23, "lower_mark_eV": -3.0, "upper_mark_eV": -0.2}, "V 3d": {"electrons_per_atom": 3.9, "centre_eV": -1.54, "lower_mark_eV": -3.6, "upper_mark_eV": -0.3}, "W 5d": {"electrons_per_atom": 5.1, "centre_eV": -2.2, "lower_mark_eV": -4.0, "upper_mark_eV": -0.6}}, "states_at_the_fermi_level_per_eV_per_atom": 0.98, "mean_states_per_eV_per_atom_in_ranges_from_the_fermi_level": {"−1.5 to 0 eV": 1.42, "−0.3 to 0 eV": 1.2, "0 to 0.3 eV": 0.79, "0 to 1.5 eV": 0.59}, "shares_at_the_fermi_level_percent": {"V 3d": 48, "W 5d": 24, "Ti 3d": 13, "the rest": 15}, "states_at_the_fermi_level_per_eV_per_atom_of_its_element": {"Ti 3d": 1.25, "V 3d": 0.94, "W 5d": 0.58}}, "ground_state": {"method": "r²SCAN", "program": "our DFT code", "energy_above_hull_meV_per_atom": 31, "magnetic_order": "ferromagnetic", "kind_of_order_is_decided_in_this_method": false}, "notes_on_the_results": {"notes": ["Within 1.5 eV of the Fermi level the density of states, per eV and atom and averaged over about 0.1 eV, is highest (1.78) at −0.60 eV. It stays above half of that from −2.33 to +0.08 eV, which reaches beyond those 1.5 eV. Within 1.5 eV of the Fermi level it is lowest (0.42) at +1.15 eV.", "The remaining notes are on the crystal's structure and ground state.", "The magnetic order is undecided, since the lowest states are too close to rank with confidence."]}, "run_times": {"this_property": ["Our DFT code, r²SCAN single point with density of states (10 atoms, 432 k-points, 2,205-point k-mesh for the density of states, spin-polarised): 44 s on 16 vCPUs (AMD EPYC)."]}}